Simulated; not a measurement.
{"film": "W", "face": "W(110)", "precursor": "W((CH3)3CN)2(N(CH3)2)2", "co_reactants": ["HCHO"], "about": "A calculated cycle of thermal atomic layer deposition (ALD), in growth on one face of the film itself, so it says nothing of nucleation on another material. Its values are calculated, and use a measurement only where they say so. The precursor and the process may never have been tried, and volatility wasn't calculated. * marks an adsorbed species, (g) a gas and (s) a solid. Formulas show which atoms are joined, and no multiple bonds.", "caveat": "In rev-vdW-DF2's tests of this slab with Cl, CO and an adatom, a finer k-mesh than the energies' moved an energy of adsorption by up to 0.04 eV (2.1%), a wider cell (where the site was the same) by 0.010 eV (0.5%), and more held layers by 0.02 eV (0.8%), where the percentages are of those energies' mean size.", "series": ["Thermal ALD on W(110) with HCHO, in which the metal's precursor changes", "Thermal ALD on W(110) from W((CH3)3CN)2(N(CH3)2)2, in which the co-reactant changes", "Thermal ALD from W((CH3)3CN)2(N(CH3)2)2 and HCHO, in which the film or its face changes"], "conditions": "W((CH3)3CN)2(N(CH3)2)2 at 10 Pa for 2 s, then HCHO at 100 Pa for 10 s, each followed by 5 s in vacuum.", "method": {"slab": "The slab was cut from the crystal at rev-vdW-DF2's lattice (a = 3.172 Å), and is 6.7 Å thick, with its lowest 50% of atoms held.", "dft": "Plane-wave PAW DFT in our DFT code. Each adsorbed fragment and each step was calculated alone on a slab about 11 to 14 Å wide. Learned potentials proposed poses and paths, and rev-vdW-DF2 gave the structures and the adsorbates' harmonic vibrations. r²SCAN+rVV10, optB88-vdW and RPBE are single points on those. optB88-vdW is close kin to rev-vdW-DF2, so their agreement shows little. RPBE has no dispersion, and can leave a molecule unbound on those structures, which acts as a false barrier to its landing, so its kinetics means little for bulky precursors.", "network": "The steps were listed by rule: the loss of each ligand, the scissions of small fragments, chosen transfers of H and of ligands, and the ways to volatile products. A step outside that list may be faster. A metal complex or silane that any of our cycles doses is taken only in the pose in which it lands, even where a step makes it on the face. Some have a form that is lower by 0.2 to about 2 eV, so such a step can be far too slow. A larger ligand breaks down only by the one or two routes that a rough search with the learned potential PET-MAD found easiest, and takes H in one order. That choice matters: for one Ru precursor, adding other cycles' carbon fragments cut the growth 7 to 600 times, and the precursor's own deposition thousands of times.", "rates": "Harmonic transition-state theory, on the adsorbates' own modes less a saddle's lowest, with those under 50 cm⁻¹ raised to that, and ideal gases with their full entropy. There's no tunnelling, and equivalent paths count once. Diffusion and a molecule's landing in its adsorbed state are assumed to have no barrier. An atom joins or leaves a solid, with no barrier, as a bare adatom. On a flat face a lone one usually lies well above the solid, so the last ligand may leave more easily at a real step or island. A metal atom can also do so with one of the face's O, as at a kink, and in a further run with one halogen. Either can give etching, which may or may not be real. Where DFT's layers of a compound film's own elements, or of Al or Zn, gather into islands, atoms also pass straight between those and the solids, which can speed etching as well as growth, though a step's values are a lone adatom's. Other atoms first have to leave theirs.", "simulation": "Our own mean-field rate equations, with 15 sites a nm² and nothing fitted to measurements, ran from the clean face for up to 100 cycles. Residues can go on building up for thousands, so even a growth that isn't marked as still changing may later fall, or stop. By-products never return, one with a metal, Si or B but no C or H leaves no faster than its vapour pressure in that functional allows (where it isn't also a reactant, and the calculated solids and 100 Pa of O2 can make it up; RPBE's is often many powers of ten above the others', and can give false etching), and the face keeps its structure. In a cycle, residues stay on top and block the face, and a solid that their chemical potentials favour is only noted. The precursor was also run by itself, on the steps that all its cycles on this face share, and once more with its metal's carbides, nitrides, oxides and phosphides free to grow and one atomic layer of the film within reach. Any carbon of its own can also become graphite, with no barrier, in a third such run, and in no other. In those three its own O, and its N except on a nitride, are crowded as its other fragments are. No other solid has a surface of its own, so the model can miss the growth of an oxide that ends a real window. The cycles ended sooner only where they repeated exactly, or were very slow to integrate. Any others are marked as still changing if their deposit varied by over 5% plus 0.005 atoms a nm² in the last 30, unless they swing. A swing's mean can depend on the time steps. Bare foreign adatoms that are under 1e-20 a site name no solid, unless the face also holds islands of them, or bare carbon chains.", "crowding": "A fragment's binding weakens as in DFT's layers of it, or of one with the same two or more atoms other than H, and steeply beyond the densest, which a small cell can make too sharp for a large ligand. Any other, and NH3, is raised by the layer's spreading pressure times its van der Waals footprint, and if it's volatile by at most its binding. Any attraction in DFT's layers is left out, unless single atoms gather into islands. A gas with a calculated vapour pressure counts as volatile above 1e-4 Pa, a sharp switch that can itself start or stop the growth. Only this cycle's own layers lend their curves, so another cycle on this face may crowd the same fragment differently. A molecule that may lie on top of the layer takes almost no room, so one that evaporates slowly can pile up past a layer. A metal complex's saddle is raised as its reactants are, and any other by the mean of its two sides. There are no hydrogen bonds between unlike species, so NH3 and H2O are hindered too much. In 5678 of our rev-vdW-DF2 calculations of a fragment or a saddle in a layer of another, made after this rule was chosen, the mean rise was 0.52 eV, and 0.80 eV by this rule, whose mean error was 0.50 eV (77% of the rises' mean size). 40% of those layers were of O, CO, Cl or F, and 75% on pure metals. A full layer can jam, since a step's products need their whole size in it, which can give a false lack of growth. Growth can be very sensitive to those sizes: making one residue 7% smaller cut one cycle's a hundredfold, and giving fragments that differ only in H their own sizes, in place of one, moved some onsets by over 200 K, in several functionals alike. The model also assumes that H crowds only H, that bare metal atoms crowd only each other, that a co-reactant's own O, N, halogen, Si, B, Al or Zn species crowd only each other (but for O beside a halide or oxide precursor), and that all the rest crowd each other. In DFT's layers those groups do crowd each other. The assumption stands in for a real layer's defects and for reactions on top of it, so the groups' amounts can add up to more than a real face holds. One further run has a single group. Where a layer was calculated in two cells, and its lone fragment binds more strongly in the wider one than in the narrower, that gain is left out, as is any smaller repulsion."}, "checks_against_measurements": ["This model missed our pass mark against published processes (70% of each outcome right, and temperatures within 50 K, better than guessing their median and 75% in order). So did an earlier version, whose cases guided its changes. It ran at its own doses, on flat faces, and is fitted to no case, but wasn't built blind to any. Growth counted, self-limited or not, at any temperature that the paper tried, unless one foreign solid stayed favoured. The figures are rev-vdW-DF2's. Its new cases are too few for a pass. Of 6 processes that grew the metal, it grew it in 3, but all of those are just old cases with one more dose. In 6 that grew an oxide or a nitride, it grew no metal, but nothing else either. For 7 precursors, its temperatures of decomposition were a mean 219 K from the published ones (42% of the absolute temperature; +162 K with its sign), or 120 K (23%; +40 K) if their carbon can become graphite, against 85 K for guessing their median. Many of the published ones are only upper bounds, and one is disputed. On the old cases, which are no test of the changes, it grew the metal in 19 of the 24 that did (RPBE in 4, and rev-vdW-DF2 in 2 if every adsorbate crowds every other), and wrongly in 3 of the 11 that didn't. It was off by 78 K (16%; +58 K) in 18 lowest reported temperatures of growth, against 47 K for guessing, and by 267 K (50%; +255 K) in 8 of decomposition, or 126 K (24%; +37 K) with graphite, against 86 K. Temperatures outside 50 to 650 °C count as those ends, and without graphite 9 of the 15 precursors didn't decompose below 650 °C. Most of the processes that grew the metal burn the ligands of Ru, Rh or Ir, and none confirms the model's growth from a chloride, or of a silicide or an aluminide.", "The model also missed our pass mark on published processes for Co, Cu, Ni, Pt, W and four nitrides, with no silicide or aluminide among them. They were listed beforehand, but the model was then changed after runs on closely related cycles, and a few weren't calculated. In rev-vdW-DF2 it grew the metal in 13 of 15 that did (7 if every adsorbate crowds every other, and 4 in RPBE), though two of those were only a Cu precursor's own decomposition. The count stayed at 13 until more of nitrogen's steps were added, which made it 14, but that came after these results had been seen, so the gain is no test. It grew the metal in just 2 of 12 more that had been set aside as poorer tests. It grew a conducting nitride in 2 of 10 that did, and only from 450 °C. Of 28 that gave an oxide, another nitride or nothing, it wrongly grew the conductor in 11 (4 with that crowding), and nothing in 14. With O₂ or O₃ as the only co-reactant, all 12 processes of Co, Cu, Ni and W really gave oxides, but it gave the metal in 7. It was off by a mean 122 K (23% of the absolute temperature; +89 K with its sign) in 11 lowest reported temperatures of growth, most of all on the nitrides, against 79 K for guessing their median. In 11 temperatures of decomposition, many only bounds and none on Cu or Ni, it was off by 264 K (51%; +264 K), or 135 K (26%; +84 K) with graphite, against 66 K. Those figures count as 650 °C the 2 that didn't grow below that, and the 7 that didn't decompose (1 with graphite).", "Against the tabulated enthalpies of 26 whole reactions of 12 precursors (halides, carbonyls and RuO₄), for each molecule of precursor, the mean absolute error was 1.57 eV (47% of the mean size) in rev-vdW-DF2, 1.59 (47%) in r²SCAN+rVV10, 1.94 (57%) in optB88-vdW and 1.76 (52%) in RPBE. Every one was too far uphill in every method, so the methods' spread doesn't show this error. VASP repeated three of them in all but RPBE, and was a further 0.05 to 0.36 eV uphill (2% to 13% of the error). In rev-vdW-DF2, 93 differences between them of over 0.3 eV (5.1 on average) were 15% off, and 95% had the right sign. So rev-vdW-DF2 missed our pass mark (0.5 eV and 15%). For 3 that burn two precursors' ligands, the mean absolute error was 5.53 eV (8.9% of the mean size) in rev-vdW-DF2, 4.46 (7.1%) in r²SCAN+rVV10, 5.67 (9.1%) in optB88-vdW and 4.88 (7.8%) in RPBE. So rev-vdW-DF2 missed our pass mark (the same).", "Against 15 barriers of small molecules on Ru, Rh, Ir and NiAl, derived from measurements (three are those of functionals that match molecular beams, one of them RPBE), the mean absolute error was 0.41 eV (46% of the mean size) in rev-vdW-DF2, 0.50 (55%) in r²SCAN+rVV10, 0.35 (39%) in optB88-vdW and 0.16 (18%) in RPBE. On average rev-vdW-DF2 put the 7 from the gas 0.56 eV (77%) too low, the 5 splittings on the surface 0.29 eV (31%) too low and the 3 recombinations 0.28 eV (22%) too high. In rev-vdW-DF2, 29 differences between them of over 0.2 eV (0.87 on average) were 58% off, and 86% had the right sign. So rev-vdW-DF2 missed our pass mark (0.2 eV and 25%, with differences under 50% off and 85% right in sign). RPBE met it. Trends between faces are barely tested. No measured case had a halogen, a precursor or a large ligand, or was on Mo or a silicide.", "Against 9 binding energies of H, O and small molecules on Ru, Rh and Ir, derived from measurements, the mean absolute error was 0.33 eV (29% of the mean size) in rev-vdW-DF2, 0.49 (43%) in r²SCAN+rVV10, 0.33 (29%) in optB88-vdW and 0.29 (25%) in RPBE. In rev-vdW-DF2, all of them were too strong. RPBE's error is mostly that of NH₃ and two alkanes, which it binds too weakly or not at all. In rev-vdW-DF2, 7 differences between them of over 0.2 eV (0.61 on average) were 25% off, and 100% had the right sign. So rev-vdW-DF2 missed our pass mark (0.2 eV and 25%, with differences under 50% off and 85% right in sign). Trends between faces are barely tested. No measured case had a halogen, a precursor or a large ligand, or was on Mo or a compound."], "this_network": {"fragments": 91, "steps": {"with a saddle": 140, "with no saddle on their lowest proposed path": 3, "with an estimated top": 2}, "layers": 18}, "how_steps_are_given": "Each functional's list is the reaction energy and the barrier (electronic, in eV), and log10 of the rate constant per second at 200, 300 and 400 °C. All are for the bare face, and count from reactants that lie apart, so crowding changes them. A rate is the constant times each reactant's coverage, and a landing's is for one site at its dose's pressure. The bonds and the prefactor are rev-vdW-DF2's, and the prefactor goes with the electronic barrier at 300 °C. The lists of fastest steps rank only scissions, chosen transfers and desorption, and not additions or most other reverse steps, which may be faster.", "cycle": {"simulation": "rev-vdW-DF2's at 525 °C", "outcome": "self-limited growth, with solid WC favoured", "its last cycle's balance for each W atom, to two figures, without traces but with side reactions, which an endless supply of gas can make huge": "W((CH3)3CN)2(N(CH3)2)2(g) + 4e+06 HCHO(g) → W(s) + 25 CO2(g) + 18 C2H2(g) + 0.064 HCN(g) + 4e+06 CO(g) + 4e+06 H2(g) + 2 N2(g)", "doubt": "For its gases to leave at 525 °C, the model's crowding has to weaken their binding: C2H2's by at least 1.6 eV. On a real face they may stay, or react in another way.", "route": "One closed route along that cycle's net flows, for one unit of W. Others run beside it, so its net reaction needn't be the balance.", "net": {"reaction": "W((CH3)3CN)2(N(CH3)2)2(g) + 12 HCHO(g) → W(s) + 6 C2H2(g) + 12 CO(g) + 21 H2(g) + 2 N2(g)", "electronic energy, and free energy at 200, 300 and 400 °C with each gas at 1 bar, in eV": {"rev-vdW-DF2": [25.26, 2.78, -0.94, -4.71], "r²SCAN+rVV10": [27.36, 4.88, 1.16, -2.61], "optB88-vdW": [24.41, 1.93, -1.79, -5.56], "RPBE": [22.02, -0.46, -4.18, -7.95]}, "agreement": "The functionals disagree on the sign at 300 °C, where they differ by up to 5.34 eV, or 265% of its mean size.", "by_other_methods": {"about": "Enthalpy at 298 K, partly from measurement. The gases and the solid's free atoms are in each method, in Gaussians, with rev-vdW-DF2's vibrations. The atoms condense by their elements' measured enthalpies of sublimation (CRC Handbook, 2000), and a compound forms from its elements in rev-vdW-DF2. It has no spin–orbit coupling, whose lowering of a heavy atom would put deposition further downhill. No rate or simulation uses it. Against the tabulated enthalpies of 12 reductions of gaseous halides and oxides by H₂, the mean absolute error was 0.46 eV (20% of the mean size) in ωB97M-V, 0.55 (23%) in ωB97M(2) and 0.35 (15%) in CCSD(T). So ωB97M-V missed our pass mark (0.5 eV and 15%). On the 26 reactions by which the slabs' methods were checked, the mean absolute error was 0.72 eV (21% of the mean size) in ωB97M-V, 0.85 (25%) in ωB97M(2) and 0.32 (9.4%) in CCSD(T). On the 3 that burn ligands, the mean absolute error was 1.68 eV (2.7% of the mean size) in ωB97M-V, 1.68 (2.7%) in ωB97M(2) and 0.32 (2.1%) in CCSD(T) (on the 1 that gave a value). No scored case had Rh or Ir.", "enthalpy_at_25_°C_eV": {"ωB97M-V": 16.95, "ωB97M(2)": 17.24}}}, "doses": [{"dose": "W((CH3)3CN)2(N(CH3)2)2", "sum": "W((CH3)3CN)2(N(CH3)2)2(g) → W(s) + 15 H2(g) + 2 N2(g) + 6 C2*", "steps": [{"step": "W((CH3)3CN)2(N(CH3)2)2(g) → W((CH3)3CN)2(N(CH3)2)2*", "rev-vdW-DF2": [-4.58, 0.0, 3.6, 3.6, 3.5], "r²SCAN+rVV10": [-5.2, 0.0, 3.6, 3.6, 3.5], "optB88-vdW": [-4.61, 0.0, 3.6, 3.6, 3.5], "RPBE": [-0.61, 0.0, -0.2, -1.4, -2.1]}, {"step": "W((CH3)3CN)2(N(CH3)2)2* → W((CH3)3CN)2(N(CH3)2)* + N(CH3)2*", "rev-vdW-DF2": [-0.97, 0.19, 12.0, 12.3, 12.5], "r²SCAN+rVV10": [-1.11, 0.18, 12.1, 12.4, 12.6], "optB88-vdW": [-0.86, 0.2, 11.9, 12.2, 12.5], "RPBE": [-1.41, 0.0, 13.0, 13.1, 13.1], "bonds_at_the_saddle": "W–N 3.57 Å", "log10_prefactor": 14.0}, {"step": "W((CH3)3CN)2(N(CH3)2)* → W((CH3)3CN)2* + N(CH3)2*", "rev-vdW-DF2": [-0.44, 0.96, 2.8, 4.5, 5.7], "r²SCAN+rVV10": [-0.4, 1.01, 2.3, 4.1, 5.3], "optB88-vdW": [-0.46, 1.0, 2.4, 4.1, 5.4], "RPBE": [-0.55, 1.39, -1.8, 0.7, 2.5], "bonds_at_the_saddle": "W–N 2.59 Å", "log10_prefactor": 12.9}, {"step": "W((CH3)3CN)2* → W(CH3C(CH2)(CH3)N)((CH3)3CN)* + H*", "rev-vdW-DF2": [-0.76, 0.68, 6.2, 7.1, 7.8], "r²SCAN+rVV10": [-1.08, 0.5, 8.2, 8.8, 9.2], "optB88-vdW": [-0.46, 0.98, 3.1, 4.5, 5.6], "RPBE": [0.06, 1.5, -2.4, 0.0, 1.7], "bonds_at_the_saddle": "C–H 1.41 Å", "log10_prefactor": 13.2}, {"step": "W(CH3C(CH2)(CH3)N)((CH3)3CN)* → W((CH3)3CN)* + CH3C(CH2)(CH3)N*", "rev-vdW-DF2": [-0.15, 0.86, 5.2, 6.9, 8.0], "r²SCAN+rVV10": [-0.23, 1.01, 3.6, 5.5, 6.9], "optB88-vdW": [-0.17, 0.74, 6.5, 7.9, 8.9], "RPBE": [-0.37, 0.4, 10.2, 10.9, 11.5], "bonds_at_the_saddle": "W–C 3.19 Å", "log10_prefactor": 14.5}, {"step": "W((CH3)3CN)* → W(CH3C(CH2)(CH3)N)* + H*", "rev-vdW-DF2": [-0.2, 0.68, 6.5, 7.6, 8.3], "r²SCAN+rVV10": [-0.3, 0.7, 6.3, 7.4, 8.2], "optB88-vdW": [-0.15, 0.75, 5.8, 7.0, 7.8], "RPBE": [-0.17, 0.72, 6.1, 7.2, 8.0], "bonds_at_the_saddle": "C–H 1.49 Å", "log10_prefactor": 13.5}, {"step": "W(CH3C(CH2)(CH3)N)* → W* + CH3C(CH2)(CH3)N*", "rev-vdW-DF2": [-0.29, 0.15, 11.0, 11.3, 11.5], "r²SCAN+rVV10": [-0.36, 0.14, 11.1, 11.4, 11.6], "optB88-vdW": [-0.22, 0.16, 10.8, 11.1, 11.4], "RPBE": [-0.25, 0.21, 10.4, 10.8, 11.0], "bonds_at_the_saddle": "W–C 2.58 Å", "log10_prefactor": 12.6}, {"step": "CH3C(CH2)(CH3)N* → CH3C(CH3)N* + CH2*", "times": "2", "rev-vdW-DF2": [-0.38, 0.55, 8.2, 9.2, 9.8], "r²SCAN+rVV10": [-0.45, 0.53, 8.4, 9.3, 9.9], "optB88-vdW": [-0.34, 0.59, 7.8, 8.8, 9.5], "RPBE": [-0.37, 0.59, 7.7, 8.7, 9.5], "bonds_at_the_saddle": "C–C 2.09 Å", "log10_prefactor": 14.0}, {"step": "CH3C(CH3)N* → CH3C(CH2)N* + H*", "times": "2", "rev-vdW-DF2": [-0.7, 0.57, 8.0, 8.9, 9.5], "r²SCAN+rVV10": [-0.9, 0.59, 7.8, 8.7, 9.3], "optB88-vdW": [-0.58, 0.65, 7.2, 8.2, 8.9], "RPBE": [-0.59, 0.64, 7.3, 8.3, 9.0], "bonds_at_the_saddle": "C–H 1.54 Å", "log10_prefactor": 13.9}, {"step": "CH3C(CH2)N* → CH3C(CH)N* + H*", "times": "2", "rev-vdW-DF2": [-0.54, 0.35, 10.4, 10.9, 11.2], "r²SCAN+rVV10": [-0.64, 0.35, 10.4, 10.9, 11.3], "optB88-vdW": [-0.54, 0.39, 10.0, 10.6, 11.0], "RPBE": [-0.55, 0.37, 10.2, 10.7, 11.1], "bonds_at_the_saddle": "C–H 1.53 Å", "log10_prefactor": 14.0}, {"step": "CH3C(CH)N* → CH3CN* + CH*", "times": "2", "rev-vdW-DF2": [-0.93, 0.64, 7.1, 8.2, 8.9], "r²SCAN+rVV10": [-1.23, 0.55, 8.1, 9.0, 9.6], "optB88-vdW": [-0.84, 0.73, 6.1, 7.3, 8.2], "RPBE": [-0.96, 0.71, 6.3, 7.6, 8.4], "bonds_at_the_saddle": "C–C 1.91 Å", "log10_prefactor": 13.8}, {"step": "N(CH3)2* → CH3NCH2* + H*", "times": "2", "rev-vdW-DF2": [-0.93, 0.49, 8.7, 9.4, 9.9], "r²SCAN+rVV10": [-1.16, 0.49, 8.6, 9.3, 9.8], "optB88-vdW": [-0.8, 0.57, 7.8, 8.7, 9.3], "RPBE": [-0.86, 0.54, 8.1, 8.9, 9.5], "bonds_at_the_saddle": "C–H 1.47 Å", "log10_prefactor": 13.7}, {"step": "CH3NCH2* → CH3NCH* + H*", "times": "2", "rev-vdW-DF2": [-0.7, 0.27, 11.2, 11.6, 11.9], "r²SCAN+rVV10": [-0.89, 0.28, 11.1, 11.5, 11.8], "optB88-vdW": [-0.64, 0.3, 11.0, 11.4, 11.7], "RPBE": [-0.67, 0.29, 11.0, 11.4, 11.7], "bonds_at_the_saddle": "C–H 1.63 Å", "log10_prefactor": 14.0}, {"step": "CH3NCH* → CH3N* + CH*", "times": "2", "rev-vdW-DF2": [-1.26, 0.59, 7.2, 8.2, 8.9], "r²SCAN+rVV10": [-1.36, 0.69, 6.2, 7.4, 8.2], "optB88-vdW": [-1.29, 0.53, 7.8, 8.7, 9.4], "RPBE": [-1.3, 0.57, 7.4, 8.4, 9.1], "bonds_at_the_saddle": "C–N 2.00 Å", "log10_prefactor": 13.4}, {"step": "CH3CN* → CH2CN* + H*", "times": "2", "rev-vdW-DF2": [0.31, 0.92, 4.6, 6.1, 7.1], "r²SCAN+rVV10": [0.25, 0.96, 4.1, 5.7, 6.8], "optB88-vdW": [0.38, 1.0, 3.7, 5.4, 6.5], "RPBE": [0.41, 1.05, 3.2, 4.9, 6.1], "bonds_at_the_saddle": "C–H 1.59 Å", "log10_prefactor": 14.1}, {"step": "CH2CN* → CHCN* + H*", "times": "2", "rev-vdW-DF2": [-0.27, 0.78, 6.0, 7.2, 8.1], "r²SCAN+rVV10": [-0.45, 0.71, 6.8, 7.9, 8.6], "optB88-vdW": [-0.16, 0.89, 4.8, 6.2, 7.2], "RPBE": [-0.13, 0.92, 4.5, 6.0, 7.0], "bonds_at_the_saddle": "C–H 1.43 Å", "log10_prefactor": 14.1}, {"step": "CHCN* → CN* + CH*", "times": "2", "rev-vdW-DF2": [-1.27, 0.35, 9.8, 10.4, 10.8], "r²SCAN+rVV10": [-1.48, 0.36, 9.7, 10.3, 10.8], "optB88-vdW": [-1.31, 0.33, 10.0, 10.6, 11.0], "RPBE": [-1.34, 0.35, 9.8, 10.4, 10.8], "bonds_at_the_saddle": "C–C 1.94 Å", "log10_prefactor": 13.5}, {"step": "CH3N* → CH2N* + H*", "times": "2", "rev-vdW-DF2": [-0.19, 0.52, 8.1, 8.8, 9.3], "r²SCAN+rVV10": [-0.3, 0.49, 8.4, 9.1, 9.6], "optB88-vdW": [-0.13, 0.6, 7.2, 8.1, 8.7], "RPBE": [-0.11, 0.62, 7.0, 7.9, 8.6], "bonds_at_the_saddle": "C–H 1.56 Å", "log10_prefactor": 13.4}, {"step": "CH2N* → HCN* + H*", "times": "2", "rev-vdW-DF2": [-0.84, 0.38, 10.5, 10.9, 11.3], "r²SCAN+rVV10": [-1.12, 0.27, 11.6, 11.9, 12.1], "optB88-vdW": [-0.72, 0.49, 9.3, 10.0, 10.5], "RPBE": [-0.79, 0.45, 9.7, 10.3, 10.7], "bonds_at_the_saddle": "C–H 1.45 Å", "log10_prefactor": 14.3}, {"step": "HCN* → CN* + H*", "times": "2", "rev-vdW-DF2": [-0.06, 1.19, 2.1, 4.1, 5.5], "r²SCAN+rVV10": [-0.16, 1.24, 1.5, 3.6, 5.1], "optB88-vdW": [-0.03, 1.22, 1.8, 3.8, 5.3], "RPBE": [-0.04, 1.24, 1.5, 3.6, 5.1], "bonds_at_the_saddle": "C–H 1.61 Å", "log10_prefactor": 14.5}, {"step": "CN* → C* + N*", "times": "4", "rev-vdW-DF2": [-0.63, 1.5, -2.3, 0.4, 2.3], "r²SCAN+rVV10": [-0.75, 1.57, -3.1, -0.3, 1.8], "optB88-vdW": [-0.63, 1.48, -2.1, 0.6, 2.5], "RPBE": [-0.54, 1.49, -2.2, 0.5, 2.4], "bonds_at_the_saddle": "C–N 1.85 Å", "log10_prefactor": 13.6}, {"step": "CH2* → CH* + H*", "times": "2", "rev-vdW-DF2": [-0.88, 0.18, 11.9, 12.1, 12.2], "r²SCAN+rVV10": [-1.08, 0.09, 12.8, 12.9, 12.9], "optB88-vdW": [-0.86, 0.22, 11.4, 11.7, 11.9], "RPBE": [-0.92, 0.15, 12.2, 12.3, 12.5], "bonds_at_the_saddle": "C–H 1.46 Å", "log10_prefactor": 13.7}, {"step": "CH* → C* + H*", "times": "8", "rev-vdW-DF2": [0.11, 1.28, 0.6, 2.8, 4.4], "r²SCAN+rVV10": [0.01, 1.27, 0.7, 2.9, 4.4], "optB88-vdW": [0.17, 1.33, 0.1, 2.3, 4.0], "RPBE": [0.25, 1.32, 0.2, 2.5, 4.1], "bonds_at_the_saddle": "C–H 1.58 Å", "log10_prefactor": 14.1}, {"step": "2 C* → C2*", "times": "6", "rev-vdW-DF2": [-0.17, 1.71, -4.8, -1.7, 0.5], "r²SCAN+rVV10": [-0.07, 1.87, -6.5, -3.1, -0.7], "optB88-vdW": [-0.24, 1.65, -4.1, -1.1, 1.0], "RPBE": [-0.37, 1.5, -2.5, 0.2, 2.2], "bonds_at_the_saddle": "C–C 2.04 Å", "log10_prefactor": 13.4}, {"step": "2 H* → H2*", "times": "15", "rev-vdW-DF2": [1.03, 1.07, 2.5, 4.6, 6.0], "r²SCAN+rVV10": [1.21, 1.23, 0.6, 3.0, 4.8], "optB88-vdW": [1.0, 1.05, 2.8, 4.7, 6.1], "RPBE": [1.01, 1.06, 2.7, 4.7, 6.1], "bonds_at_the_saddle": "H–H 1.05 Å", "log10_prefactor": 14.0}, {"step": "H2* → H2(g)", "times": "15", "rev-vdW-DF2": [0.43, 0.43, 10.3, 11.0, 11.5], "r²SCAN+rVV10": [0.58, 0.58, 8.8, 9.7, 10.4], "optB88-vdW": [0.37, 0.37, 11.0, 11.5, 11.9], "RPBE": [0.25, 0.25, 12.2, 12.6, 12.8], "log10_prefactor": 14.8}, {"step": "2 N* → N2*", "times": "2", "rev-vdW-DF2": [2.17, 2.52, -13.3, -8.6, -5.3], "r²SCAN+rVV10": [2.31, 2.74, -15.6, -10.6, -7.0], "optB88-vdW": [2.24, 2.54, -13.4, -8.8, -5.5], "RPBE": [2.15, 2.49, -12.9, -8.3, -5.1], "bonds_at_the_saddle": "N–N 1.79 Å", "log10_prefactor": 13.5}, {"step": "N2* → N2(g)", "times": "2", "rev-vdW-DF2": [1.7, 1.7, -1.6, 1.5, 3.6], "r²SCAN+rVV10": [2.02, 2.02, -5.1, -1.4, 1.2], "optB88-vdW": [1.55, 1.55, 0.0, 2.8, 4.8], "RPBE": [0.9, 0.9, 6.9, 8.5, 9.7], "log10_prefactor": 16.4}, {"step": "W* → W(s)", "reaction_energy_eV": {"rev-vdW-DF2": -1.3, "r²SCAN+rVV10": -1.36, "optB88-vdW": -1.22, "RPBE": -1.2}}]}, {"dose": "HCHO", "sum": "12 HCHO(g) + 6 C2* → 6 C2H2(g) + 12 CO(g) + 6 H2(g)", "steps": [{"step": "HCHO(g) → HCHO*", "times": "12", "rev-vdW-DF2": [-2.47, 0.0, 5.2, 5.1, 5.1], "r²SCAN+rVV10": [-2.85, 0.0, 5.2, 5.1, 5.1], "optB88-vdW": [-2.38, 0.0, 5.2, 5.1, 5.1], "RPBE": [-1.67, 0.0, 5.2, 5.1, 5.1]}, {"step": "HCHO* → HCO* + H*", "times": "12", "rev-vdW-DF2": [-0.59, 0.33, 10.6, 11.0, 11.4], "r²SCAN+rVV10": [-0.68, 0.34, 10.5, 11.0, 11.4], "optB88-vdW": [-0.57, 0.37, 10.2, 10.7, 11.1], "RPBE": [-0.58, 0.35, 10.4, 10.9, 11.3], "bonds_at_the_saddle": "C–H 1.61 Å", "log10_prefactor": 14.0}, {"step": "HCO* → CH* + O*", "times": "12", "rev-vdW-DF2": [-1.98, 0.18, 11.6, 11.9, 12.1], "r²SCAN+rVV10": [-2.2, 0.19, 11.4, 11.7, 12.0], "optB88-vdW": [-1.98, 0.15, 11.8, 12.1, 12.3], "RPBE": [-1.97, 0.18, 11.5, 11.8, 12.1], "bonds_at_the_saddle": "C–O 1.81 Å", "log10_prefactor": 13.4}, {"step": "C2* + O* → CCO*", "times": "6", "rev-vdW-DF2": [2.29, 2.89, -17.4, -12.1, -8.3], "r²SCAN+rVV10": [2.57, 3.2, -20.7, -14.8, -10.6], "optB88-vdW": [2.31, 2.9, -17.4, -12.1, -8.3], "RPBE": [2.12, 2.87, -17.2, -11.9, -8.1], "bonds_at_the_saddle": "C–O 1.58 Å", "log10_prefactor": 13.4}, {"step": "CCO* → CO* + C*", "times": "6", "rev-vdW-DF2": [-0.27, 0.83, 4.9, 6.5, 7.6], "r²SCAN+rVV10": [-0.43, 0.89, 4.3, 6.0, 7.1], "optB88-vdW": [-0.26, 0.77, 5.6, 7.0, 8.0], "RPBE": [-0.22, 0.62, 7.2, 8.3, 9.2], "bonds_at_the_saddle": "C–C 1.76 Å", "log10_prefactor": 13.8}, {"step": "2 CH* → C2H2*", "times": "6", "rev-vdW-DF2": [0.2, 1.28, -1.0, 1.4, 3.1], "r²SCAN+rVV10": [0.34, 1.43, -2.7, 0.0, 1.9], "optB88-vdW": [0.21, 1.29, -1.2, 1.3, 3.0], "RPBE": [0.24, 1.33, -1.6, 0.9, 2.7], "bonds_at_the_saddle": "C–C 1.97 Å", "log10_prefactor": 12.6}, {"step": "C2H2* → C2H2(g)", "times": "6", "rev-vdW-DF2": [4.53, 4.53, -30.6, -22.2, -16.4], "r²SCAN+rVV10": [5.02, 5.02, -35.8, -26.5, -20.1], "optB88-vdW": [4.32, 4.32, -28.4, -20.5, -14.9], "RPBE": [3.84, 3.84, -23.3, -16.2, -11.3], "log10_prefactor": 17.6}, {"step": "C* + O* → CO*", "times": "6", "rev-vdW-DF2": [1.85, 2.49, -13.0, -8.4, -5.2], "r²SCAN+rVV10": [2.06, 2.76, -15.9, -10.8, -7.2], "optB88-vdW": [1.81, 2.45, -12.6, -8.0, -4.9], "RPBE": [1.53, 2.36, -11.6, -7.2, -4.2], "bonds_at_the_saddle": "C–O 1.88 Å", "log10_prefactor": 13.5}, {"step": "CO* → CO(g)", "times": "12", "rev-vdW-DF2": [2.05, 2.05, -5.1, -1.4, 1.2], "r²SCAN+rVV10": [2.33, 2.33, -8.1, -3.9, -1.0], "optB88-vdW": [1.95, 1.95, -4.0, -0.5, 1.9], "RPBE": [1.52, 1.52, 0.5, 3.2, 5.1], "log10_prefactor": 16.6}, {"step": "2 H* → H2*", "times": "6", "values": "as above"}, {"step": "H2* → H2(g)", "times": "6", "values": "as above"}]}]}, "competing_reactions": {"fastest_steps_of_each_reactant_and_ligand": {"W((CH3)3CN)2(N(CH3)2)2*": [{"step": "W((CH3)3CN)2(N(CH3)2)2* → W((CH3)3CN)2(N(CH3)2)* + N(CH3)2*", "values": "as above"}, {"step": "W((CH3)3CN)2(N(CH3)2)2* → W(CH3C(CH2)(CH3)N)((CH3)3CN)(N(CH3)2)2* + H*", "rev-vdW-DF2": [-0.68, 0.55, 8.5, 9.3, 9.8], "r²SCAN+rVV10": [-0.81, 0.58, 8.1, 9.0, 9.6], "optB88-vdW": [-0.56, 0.64, 7.5, 8.5, 9.2], "RPBE": [-0.55, 0.68, 7.1, 8.2, 8.9], "bonds_at_the_saddle": "C–H 1.51 Å", "log10_prefactor": 14.1}, {"step": "W((CH3)3CN)2(N(CH3)2)2* → W((CH3)3CN)2(CH3NCH2)(N(CH3)2)* + H*", "rev-vdW-DF2": [-1.07, 0.54, 8.3, 9.1, 9.7], "r²SCAN+rVV10": [-1.29, 0.51, 8.5, 9.3, 9.8], "optB88-vdW": [-0.92, 0.7, 6.6, 7.7, 8.5], "RPBE": [-1.03, 0.88, 4.7, 6.1, 7.1], "bonds_at_the_saddle": "C–H 1.54 Å", "log10_prefactor": 13.8}, {"step": "W((CH3)3CN)2(N(CH3)2)2* → W((CH3)3CN)2(N(CH3)2)2(g)", "rev-vdW-DF2": [4.58, 4.58, -25.4, -16.9, -10.9], "r²SCAN+rVV10": [5.2, 5.2, -32.0, -22.3, -15.5], "optB88-vdW": [4.61, 4.61, -25.8, -17.2, -11.1], "RPBE": [0.61, 0.61, 13.0, 13.1, 13.1], "log10_prefactor": 23.4}], "HCHO*": [{"step": "HCHO* → HCO* + H*", "values": "as above"}, {"step": "HCHO* → CH2* + O*", "rev-vdW-DF2": [-1.69, 0.31, 10.3, 10.8, 11.2], "r²SCAN+rVV10": [-1.81, 0.35, 9.9, 10.5, 10.9], "optB88-vdW": [-1.68, 0.29, 10.4, 10.9, 11.3], "RPBE": [-1.63, 0.32, 10.2, 10.7, 11.1], "bonds_at_the_saddle": "C–O 1.86 Å", "log10_prefactor": 13.5}, {"step": "HCHO* → HCHO(g)", "rev-vdW-DF2": [2.47, 2.47, -8.6, -4.1, -1.0], "r²SCAN+rVV10": [2.85, 2.85, -12.6, -7.4, -3.8], "optB88-vdW": [2.38, 2.38, -7.6, -3.3, -0.3], "RPBE": [1.67, 1.67, 0.0, 3.0, 5.1], "log10_prefactor": 17.6}], "(CH3)3CN*": [{"step": "(CH3)3CN* → CH3C(CH2)(CH3)N* + H*", "rev-vdW-DF2": [-0.32, 0.85, 5.2, 6.5, 7.4], "r²SCAN+rVV10": [-0.48, 0.87, 5.0, 6.4, 7.3], "optB88-vdW": [-0.18, 0.95, 4.1, 5.6, 6.7], "RPBE": [-0.12, 0.98, 3.8, 5.3, 6.4], "bonds_at_the_saddle": "C–H 1.56 Å", "log10_prefactor": 14.0}], "N(CH3)2*": [{"step": "N(CH3)2* → CH3NCH2* + H*", "values": "as above"}]}, "the_precursor_alone": {"about": "One dose and purge of the precursor on the clean face at 400 °C, in rev-vdW-DF2's simulation.", "gases_given_off_less_taken_up_per_nm2": {"H2(g)": 11, "W((CH3)3CN)2(N(CH3)2)2(g)": -0.76, "N2(g)": 0.04, "CH3C(CH2)CH3(g)": 0.0084}, "left_on_each_nm2": {"C2*": 4.5, "N*": 2.9, "C*": 0.061}, "one_of_its_routes": "W((CH3)3CN)2(N(CH3)2)2(g) → W(s) + 15 H2(g) + 6 C2* + 4 N*", "steps": [{"step": "W((CH3)3CN)2(N(CH3)2)2(g) → W((CH3)3CN)2(N(CH3)2)2*", "values": "as above"}, {"step": "W((CH3)3CN)2(N(CH3)2)2* → W((CH3)3CN)2(N(CH3)2)* + N(CH3)2*", "values": "as above"}, {"step": "W((CH3)3CN)2(N(CH3)2)* → W((CH3)3CN)2* + N(CH3)2*", "values": "as above"}, {"step": "W((CH3)3CN)2* → W(CH3C(CH2)(CH3)N)((CH3)3CN)* + H*", "values": "as above"}, {"step": "W(CH3C(CH2)(CH3)N)((CH3)3CN)* → W((CH3)3CN)* + CH3C(CH2)(CH3)N*", "values": "as above"}, {"step": "W((CH3)3CN)* → W(CH3C(CH2)(CH3)N)* + H*", "values": "as above"}, {"step": "W(CH3C(CH2)(CH3)N)* → W* + CH3C(CH2)(CH3)N*", "values": "as above"}, {"step": "CH3C(CH2)(CH3)N* → CH3C(CH3)N* + CH2*", "times": "2", "values": "as above"}, {"step": "CH3C(CH3)N* → CH3C(CH2)N* + H*", "times": "2", "values": "as above"}, {"step": "CH3C(CH2)N* → CH3C(CH)N* + H*", "times": "2", "values": "as above"}, {"step": "CH3C(CH)N* → CH3CN* + CH*", "times": "2", "values": "as above"}, {"step": "N(CH3)2* → CH3NCH2* + H*", "times": "2", "values": "as above"}, {"step": "CH3NCH2* → CH3NCH* + H*", "times": "2", "values": "as above"}, {"step": "CH3NCH* → CH3N* + CH*", "times": "2", "values": "as above"}, {"step": "CH3CN* → CH2CN* + H*", "times": "2", "values": "as above"}, {"step": "CH2CN* → CHCN* + H*", "times": "2", "values": "as above"}, {"step": "CHCN* → CN* + CH*", "times": "2", "values": "as above"}, {"step": "CH3N* → CH2N* + H*", "times": "2", "values": "as above"}, {"step": "CH2N* → HCN* + H*", "times": "2", "values": "as above"}, {"step": "HCN* → CH* + N*", "times": "2", "rev-vdW-DF2": [-0.8, 0.97, 3.3, 5.0, 6.3], "r²SCAN+rVV10": [-0.92, 1.04, 2.6, 4.5, 5.8], "optB88-vdW": [-0.84, 0.92, 3.9, 5.5, 6.7], "RPBE": [-0.83, 0.98, 3.2, 5.0, 6.2], "bonds_at_the_saddle": "C–N 2.00 Å", "log10_prefactor": 13.6}, {"step": "CN* → C* + N*", "times": "2", "values": "as above"}, {"step": "CH2* → CH* + H*", "times": "2", "values": "as above"}, {"step": "CH* → C* + H*", "times": "10", "values": "as above"}, {"step": "2 C* → C2*", "times": "6", "values": "as above"}, {"step": "2 H* → H2*", "times": "15", "values": "as above"}, {"step": "H2* → H2(g)", "times": "15", "values": "as above"}, {"step": "W* → W(s)", "values": "as above"}]}, "by_thermodynamics": {"about": "Each reactant's most favourable overall reaction by itself or with the film, whatever its rate, among the calculated solids and this network's gases, by rev-vdW-DF2's free energy at 300 °C.", "W((CH3)3CN)2(N(CH3)2)2": {"reaction": "19 W(s) + W((CH3)3CN)2(N(CH3)2)2(g) → 4 W2N(s) + 12 WC(s) + 15 H2(g)", "electronic energy, and free energy at 200, 300 and 400 °C with each gas at 1 bar, in eV": {"rev-vdW-DF2": [-3.32, -14.01, -15.5, -17.01], "r²SCAN+rVV10": [-1.7, -12.39, -13.88, -15.39], "optB88-vdW": [-2.78, -13.46, -14.96, -16.47], "RPBE": [2.72, -7.97, -9.46, -10.97]}, "agreement": "The functionals agree on the sign at 300 °C, where they differ by up to 6.04 eV, or 45% of its mean size."}, "HCHO": {"reaction": "1.362 W(s) + HCHO(g) → 0.02128 W17O47(s) + WC(s) + H2(g)", "electronic energy, and free energy at 200, 300 and 400 °C with each gas at 1 bar, in eV": {"rev-vdW-DF2": [-2.45, -2.29, -2.23, -2.17], "r²SCAN+rVV10": [-2.53, -2.37, -2.31, -2.25], "optB88-vdW": [-2.52, -2.36, -2.3, -2.24], "RPBE": [-1.68, -1.52, -1.45, -1.39]}, "agreement": "The functionals agree on the sign at 300 °C, where they differ by up to 0.86 eV, or 41% of its mean size."}}, "decomposition_in_the_gas": {"method": "Single points in Gaussian bases in our DFT code, on PBE0-D3(BJ) structures, for the single steps that a search with the learned potential OrbMol-v2 found likeliest. Saddles have transition-state theory's rates, and bonds that break without one a ceiling, from rejoining at every collision. The rates are for 10 Pa of the vapour in 100 Pa of N2, and are forward ones alone, so less is lost where the products rejoin. Surfaces, chains and routes of several steps aren't counted, and can be far faster. Against 5 measured rates of silanes' and aluminium alkyls' eliminations at high pressure, the rates were off by a mean factor of 18.1 in ωB97M-V, 19.8 in PBE0-D3(BJ) and 86.0 in r²SCAN-D4. As free-energy barriers, in ωB97M-V, 8 differences between them of over 0.2 eV (0.68 on average) were 29% off, and 100% had the right sign. So ωB97M-V missed our pass mark (tenfold, with differences under 50% off and 85% right in sign). No transition metal's rate was checked, nor the slowing at low pressure. These rates aren't in the simulation.", "W((CH3)3CN)2(N(CH3)2)2": {"fastest_at_400_°C": "W((CH3)3CN)2(N(CH3)2)2 → W((CH3)3CN)2(CH3NCH2) + HN(CH3)2", "log10 of the calculated channels' forward rate per second at 200, 300 and 400 °C": {"ωB97M-V": [-10.3, -5.3, -1.9], "PBE0-D3(BJ)": [-10.3, -5.1, -1.4], "r²SCAN-D4": [-8.5, -3.5, -0.1], "ωB97M(2)": [-10.2, -5.3, -1.8]}}, "HCHO": {"fastest_at_400_°C": "HCHO → CO + H2", "log10 of the calculated channels' forward rate per second at 200, 300 and 400 °C": {"ωB97M-V": [-27.2, -20.6, -16.0], "PBE0-D3(BJ)": [-26.6, -20.1, -15.5], "r²SCAN-D4": [-25.1, -18.9, -14.5], "ωB97M(2)": [-28.1, -21.3, -16.5], "CCSD(T)": [-27.1, -20.5, -15.9]}}}}, "simulated_growth": {"about": "Simulated every 25 °C. Growth is the metal's atoms a nm² in the last cycle, and counts from 0.15. It's unlimited, as in chemical vapour deposition, if it's over 30 or if a dose of the precursor by itself still deposits over a quarter as much after 200 to 1,900 s of it, on the shared steps, which lack any traps or routes that this cycle's add. That deposit may then still be changing, by tenfold or more. What one reactant deposits otherwise is named at about that share, and etching is a net loss of the metal. Such rates assume an endless supply of gas. Self-limited growth needn't be saturated, since the cycle may clear the residues that stop a reactant by itself. A window is where growth is self-limited, the metal's share of the deposit is within 9 at.% of the film's, the precursor doesn't go on depositing with its residues, and no foreign solid is named. One is named only if it's favoured at the end of every dose (in unlimited growth, of the precursor's), among the elements and the incomplete set of compounds, nearly all binary, that were calculated. The face also has to hold over one atom a nm² of each of its foreign elements, even if only in whole ligands, so a solid may be favoured within a window too. Of several, the one that gains most for each of its atoms is named, though another may be more stable. All four functionals put every checked deposition from a halide, a carbonyl or RuO4 too far uphill, by about half of its enthalpy's mean size, so a lack of growth, or etching, may be false even where they agree.", "doubt": "The precursor's carbon has no sink in the model's main runs, so any that stays shuts the face, and limits the growth by assumption. A lack of deposition by the precursor alone, or a window's upper end, is therefore no sign that it's stable. In the other limit, if its carbon can also become graphite with no barrier, which may be too easy, the precursor alone first goes on depositing at 450 °C in rev-vdW-DF2. Only bare C atoms and chains become graphite, so any other fragments can jam the face, and delay that by over 100 K. In rev-vdW-DF2, r²SCAN+rVV10 and optB88-vdW the equations couldn't be integrated at some temperatures up to 400 °C, which count as giving no growth. Near or below the simulated amounts of O*, DFT's layers rebuild the face or react, so their saturation is unsure, and a real face may go on reacting.", "rev-vdW-DF2": {"outcomes": {"50 to 175 °C": "no growth of W, with solid C favoured", "200 to 325 °C": "the equations couldn't be integrated", "350 to 500 °C": "no growth of W, with solid WC favoured", "525 to 650 °C": "self-limited growth, with solid WC favoured"}, "°C": [100, 150, 350, 400], "W in a cycle": [0, 0, 0, 0], "W from the precursor alone, with no sink for its carbon": [0, 0, 0, 0], "W from the precursor alone, if its residues can form solids, and its carbon graphite, with no barrier": [0, 0, 0, 0.022], "C left in broken ligands by its first dose": [12, 12, 9.5, 9.0], "at_400_°C_where_the_cycles_give_no_growth": {"left_on_each_nm2": {"O*": 14, "C2*": 7.0, "C*": 0.078}, "most_limiting_step": "C* + O* → CO*, in the dose and purge of HCHO. Its barrier on the bare face is 2.49 eV. Made ten times faster both ways, it raises the growth a few cycles later from 0.00022 to 0.015, the most of 60 tried that pile up no residue. Over the last 20 of 200 more cycles the mean growth is 0.015 with that haste, and 0.00022 without."}}, "r²SCAN+rVV10": {"outcomes": {"50 to 275 °C": "no growth of W, with solid C favoured", "300 to 450 °C": "the equations couldn't be integrated", "475 to 600 °C": "no growth of W, with solid WC favoured", "625 to 650 °C": "self-limited growth, with solid WC favoured"}, "°C": [100, 150, 200, 250], "W in a cycle": [0, 0, 0, 0], "W from the precursor alone, with no sink for its carbon": [0, 0, 0, 0], "W from the precursor alone, if its residues can form solids, and its carbon graphite, with no barrier": [0, 0, 0, 0], "C left in broken ligands by its first dose": [11, 12, 11, 10], "at_275_°C_where_the_cycles_give_no_growth": {"left_on_each_nm2": {"O*": 14, "C2*": 6.8, "H*": 3.2, "C*": 0.25}}}, "optB88-vdW": {"outcomes": {"50 to 175 °C": "no growth of W, with solid C favoured", "200 to 300 °C": "the equations couldn't be integrated", "325 to 475 °C": "no growth of W, with solid WC favoured", "500 to 650 °C": "self-limited growth, with solid WC favoured"}, "°C": [100, 150, 350, 400], "W in a cycle": [0, 0, 0, 0.009], "W from the precursor alone, with no sink for its carbon": [0, 0, 0, 0], "W from the precursor alone, if its residues can form solids, and its carbon graphite, with no barrier": [0, 0, 0, 0.022], "C left in broken ligands by its first dose": [9.0, 12, 9.5, 8.8], "at_400_°C_where_the_cycles_give_no_growth": {"left_on_each_nm2": {"O*": 14, "C2*": 6.8, "C*": 0.18}, "most_limiting_step": "C* + O* → CO*, in the dose and purge of HCHO. Its barrier on the bare face is 2.45 eV. Made ten times faster both ways, it raises the growth a few cycles later from 0.009 to 0.054, the most of 54 tried that pile up no residue. Over the last 20 of 200 more cycles the mean growth is 0.054 with that haste, and 0.009 without."}}, "RPBE": {"outcomes": {"50 to 375 °C": "no growth of W, with solid C favoured", "400 to 550 °C": "no growth of W, with solid WC favoured", "575 to 650 °C": "no growth of W"}, "°C": [100, 150, 200, 250, 300, 350, 400], "W in a cycle": [0, 0, 0, 0, 0, 0, 0], "W from the precursor alone, with no sink for its carbon": [0, 0, 0, 0, 0, 0, 0], "W from the precursor alone, if its residues can form solids, and its carbon graphite, with no barrier": [0, 0, 0, 0, 0, 0, 0], "C left in broken ligands by its first dose": [1.1, 0.96, 1.1, 2.8, 2.0, 1.3, 0.81], "at_400_°C_where_the_cycles_give_no_growth": {"left_on_each_nm2": {"O*": 14, "C2*": 6.8, "C*": 0.051}}}, "rev-vdW-DF2, if every adsorbate crowds every other": {"50 to 175 °C": "no growth of W, with solid C favoured", "200 to 650 °C": "no growth of W, with solid W17O47 favoured"}}, "one_simulated_cycle": {"about": "Cycle 3 of rev-vdW-DF2's simulation at 525 °C, on each nm². Only the largest amounts are given.", "doses": [{"dose": "W((CH3)3CN)2(N(CH3)2)2", "gases_given_off_less_taken_up": {"H2(g)": 2.4, "CO(g)": 0.62, "W((CH3)3CN)2(N(CH3)2)2(g)": -0.16, "N2(g)": 0.065, "CH3C(CH2)CH3(g)": 0.0053}, "left_after_its_purge": {"O*": 10, "C2*": 6.1, "N*": 0.51, "C*": 0.26}}, {"dose": "HCHO", "gases_given_off_less_taken_up": {"HCHO(g)": -640000, "H2(g)": 640000, "CO(g)": 640000, "CO2(g)": 4.0, "C2H2(g)": 2.9, "N2(g)": 0.25, "HCN(g)": 0.01}, "left_after_its_purge": {"O*": 11, "C2*": 5.4, "C*": 0.29}}]}, "simulated_window_up_to_400_°C": {"rev-vdW-DF2": "none", "r²SCAN+rVV10": "none", "optB88-vdW": "none", "RPBE": "none", "agreement": "No functional has one.", "rev-vdW-DF2, if every adsorbate crowds every other": "none"}}